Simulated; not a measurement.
{"formula": "PuRu3B2", "space_group": "P6/mmm", "property": "Mössbauer parameters", "of": {"nucleus": "99Ru"}, "method": {"name": "r²SCAN", "program": "dft", "known_error": "In our tests its isomer shifts missed 11 measured ones by 0.06 mm/s on average, of a range of 1.9."}, "notes": ["The parameters are for atoms at rest. Velocities are for the γ ray of 89.4 keV. The coupling is eQVzz, for the excited level's tabulated quadrupole moment Q of +231 mb (Stone, IAEA, INDC(NDS)-0833, 2021).", "The hyperfine field rests on the calculated magnetic order, leaves out its orbital and dipolar parts, which can be as large, and isn't given as a value. In our tests on two oxides, with parallel spins, it was 0.9 and 2.9 times the measured one.", "The isomer shift is against Ru metal, from the density at the nucleus by a straight line that is fitted to the measured shifts of 11 sites. Four of those are complex ions, which we calculated in salts of our own choice. We haven't compared this nucleus's calculated couplings with measured ones.", "Spin–orbit coupling is left out, which can move the gradients at and beside Pu. In our tests it moved some heavy elements' by next to nothing, and Bi's in Bi₂Se₃ by over half.", "The gradients are those of the magnetic state, whose order, uneven filling of the orbitals or slight distortion can give a site a gradient or an asymmetry that the structure's symmetry forbids.", "The remaining notes are on the crystal's structure and ground state.", "A partly filled 5f shell has several states in r²SCAN, and a calculation can end in one that is up to 0.1 eV per atom above the lowest, with another gap and another ranking of the magnetic orders. In our tests, r²SCAN's volumes for metals with moments on plutonium ran from 6% too small to 10% too large.", "The ground state's moments on plutonium are the spins alone, without the orbital moments that spin–orbit coupling brings. The real moments on plutonium, and their order, may be quite different, and in many such metals they vanish.", "DFT can miss strong correlation in the 5f bands of plutonium, so the real states at the Fermi level may be quite different.", "r²SCAN can give a metal moments that are too large, or that the real one lacks, and can choose the wrong order."], "structure": {"cell": {"a": 5.538, "c": 2.95}, "sites": [["Pu", "1a", 0, 0, 0], ["Ru", "3g", 0.5, 0, 0.5], ["B", "2c", "1/3", "2/3", 0]], "relaxed_in": "r²SCAN", "starting_structure": "a calculated one from the Materials Project"}, "values": {"sites": {"Ru": {"isomer_shift_mm_per_s": -0.16, "quadrupole_coupling_mm_per_s": 0.74, "Vzz_1e21_V_per_m2": 9.52, "asymmetry": 0.36, "Vzz_axis": "at right angles to c", "contact_hyperfine_field_T": null}}}, "ground_state": {"method": "r²SCAN", "program": "dft", "energy_above_hull_meV_per_atom": 0, "magnetic_order": "ferromagnetic"}, "notes_on_the_results": {"notes": ["At Ru the calculation gives a contact hyperfine field of +1.3 T, counted as positive along the crystal's net spin moment.", "By Löwdin's projections, Ru's d orbitals hold 7.18 electrons, and dxy + dx²−y² − (dxz + dyz)/2 − dz² is −0.27, with z along the axis of Vzz. These counts move charge from anions to cations, so they compare only between sites with like neighbours, and to about 0.03 electron. A positive imbalance makes Vzz more positive, but uneven p orbitals, which aren't counted, often outweigh it."]}, "run_times": {"this_property": ["r²SCAN single point with electric field gradients, 2 runs (6 atoms, spin-polarised): 28 s (3,168 k-points) and 70 s (6,300 k-points) on 16 vCPUs (AMD EPYC).", "r²SCAN single point (6 atoms, 1,377 k-points, spin-polarised): 73 s on 4 vCPUs (AMD EPYC).", "Together these used 31 vCPU-minutes."]}}